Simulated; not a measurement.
{"formula": "C14H8Cl2O2", "space_group": "P2/c", "property": "band gap", "method": {"name": "HSE06, without phonons or spin–orbit coupling, but for the values that name the coupling", "program": "dft", "known_error": ""}, "notes": ["Coordinates of k are in the reciprocal axes of the conventional cell."], "values": {"band_gap_eV": 3.53, "gap_type": "direct", "valence_top_at": "zone-boundary point k = (0.5, 0, 0)", "conduction_bottom_at": "zone-boundary point k = (0.5, 0, 0)", "least_direct_gap_eV": 3.53, "band_gap_with_spin_orbit_eV": 3.53}, "structure": {"cell": {"a": 5.894, "b": 3.744, "c": 25.95, "beta": 101.97}, "sites": [["C", "4g", 0.0141, 0.1114, 0.4164], ["C", "4g", 0.0233, 0.0536, 0.1778], ["C", "4g", 0.0745, 0.0769, 0.7781], ["C", "4g", 0.1038, -0.0046, 0.8737], ["C", "4g", 0.2052, 0.2676, 0.0929], ["C", "4g", 0.2405, 0.2191, 0.1858], ["C", "4g", 0.333, 0.3255, 0.1434], ["H", "4g", 0.1103, 0.0725, 0.4563], ["H", "4g", 0.2728, 0.1214, 0.8799], ["H", "4g", 0.3377, 0.2674, 0.2253], ["H", "4g", 0.5006, 0.455, 0.15], ["O", "4g", 0.2621, 0.2282, 0.784], ["Cl", "4g", 0.3217, 0.3991, 0.0397]], "relaxed_in": "r²SCAN+rVV10", "starting_structure": "a measured one from the Crystallography Open Database"}, "ground_state": {"method": "r²SCAN+rVV10", "program": "dft", "energy_above_hull_meV_per_atom": 269, "band_gap_eV": 2.34, "magnetic_order": "none"}, "notes_on_the_results": {"notes": ["Spin–orbit coupling doesn't change the gap in r²SCAN on this structure, and so is taken not to change HSE06's.", "The remaining notes are on the crystal's structure and ground state.", "Its volume ends 5% smaller than in the measured structure from which it began. The calculation leaves out thermal and zero-point expansion."]}, "run_times": {"this_property": ["HSE06 single point with band energies (52 atoms, 24 k-points, bands at 5 k-points): 25 s on 32 vCPUs (AMD EPYC).", "r²SCAN single point, 2 runs (52 atoms): 7 s (20 k-points) and 13 s (70 k-points) on 16 vCPUs (AMD EPYC).", "r²SCAN single point with band energies, 2 runs (52 atoms, 20 k-points): 9 s (bands at 11 k-points) and 12 s (bands at 52 k-points) on 16 vCPUs (AMD EPYC).", "r²SCAN+SOC single point with band energies (52 atoms, 20 k-points, with a search for the band edges over many further k-points): 24 s on 16 vCPUs (AMD EPYC).", "Together these used 31 vCPU-minutes.", "Of these, the runs added for a study of the band edges with spin–orbit coupling (methods run: r²SCAN, r²SCAN+SOC) used 17 vCPU-minutes.", "A calculation may also rest on runs that weren't added for it."]}}